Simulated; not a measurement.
{"formula": "CdV2(P2O7)2", "space_group": "P-1", "property": "refractive index and optical absorption", "method": {"name": "r²SCAN+U by independent particles, moved to HSE06's gap, without excitons, local fields, phonons or spin–orbit coupling", "program": "dft", "known_error": "We have no test on magnets, and in our tests on 54 other crystals with direct gaps over 1.2 eV, it missed the refractive index measured below the gap by 3% on average."}, "notes": ["The onsets share the error of HSE06's gap. In our tests on seven magnetic oxides of Ti or V, HSE06's gap was 0.9 to 2.2 eV wider than the measured one.", "Coordinates of k are in the reciprocal axes of the conventional cell.", "The remaining notes are on the crystal's structure and ground state.", "In our tests on oxides, the gap in r²SCAN with a U missed measured ones by 0.5 eV on average, and was about as often too wide as too narrow.", "r²SCAN+U can choose the wrong magnetic order, or give one to a crystal that really has none."], "caution": "Some of these results are doubtful; see the notes after them.", "structure": {"cell": {"a": 4.794, "b": 7.005, "c": 7.794, "alpha": 89.22, "beta": 87.81, "gamma": 73.06}, "sites": [["Cd", "1a", 0, 0, 0], ["V", "1b", 0, 0, 0.5], ["V", "1e", 0.5, 0.5, 0], ["P", "2i", 0.0323, 0.3847, 0.248], ["P", "2i", 0.3864, 0.2088, 0.7211], ["O", "2i", 0.076, 0.2224, 0.3786], ["O", "2i", 0.105, 0.6681, 0.9149], ["O", "2i", 0.1805, 0.0764, 0.7321], ["O", "2i", 0.1991, 0.4284, 0.6691], ["O", "2i", 0.3093, 0.4405, 0.2082], ["O", "2i", 0.3876, 0.8437, 0.4215], ["O", "2i", 0.492, 0.7768, 0.1011]], "relaxed_in": "r²SCAN+U (U = 1 eV on V)", "starting_structure": "a measured one from the Crystallography Open Database"}, "values": {"refractive_index_at_long_wavelengths": 1.73, "electronic_permittivity": 2.98, "refractive_index_at_589_nm": 1.75, "refractive_index_at_589_nm_by_polarisation": {"at 48° from c": 1.71, "at 48° from b": 1.75, "at 44° from c": 1.8}, "birefringence_at_long_wavelengths": 0.079, "birefringence_at_589_nm": 0.089, "abbe_number": 37, "onset_of_direct_absorption_at_1_per_μm_eV": 3.17, "onset_above_band_gap_eV": 0.12, "onset_of_direct_absorption_at_10_per_μm_eV": 5.23, "direct_absorption_at_589_nm_per_μm": 0, "efficiency_of_an_ideal_solar_cell_0.5_μm_thick_by_direct_absorption_percent": 1.9}, "ground_state": {"method": "r²SCAN+U", "program": "dft", "energy_above_hull_meV_per_atom": 0, "magnetic_order": "ferromagnetic", "kind_of_order_is_decided_in_this_method": false}, "notes_on_the_results": {"notes": ["Every transition is moved up by 1.66 eV, which makes the least direct gap 3.07 eV, as in HSE06. That is also its band gap, to within 0.02 eV.", "The transition across r²SCAN+U's least direct gap, at the zone-boundary point k = (0.5, 0.5, 0), is forbidden or nearly so: its Kane energy 2|p|²/m is under 0.01 eV. No transition at that point up to 3.0 eV higher has a mean Kane energy of 1 eV.", "Some polarisation reaches 1 per μm at 3.16 eV, and each has done so by 3.53 eV. But they don't all reach it at once until 5.08 eV.", "Up to 10 eV, the mean ε₂, smoothed, has peaks of 0.23 at 3.3 eV, 1.0 at 5.8 eV and 2.3 at 8.3 eV.", "Sunlight (AM1.5G) offers 1.6 mA/cm² above the band gap of 3.06 eV, of which a film 500 nm thick on a mirror, with no reflection at its front, absorbs 0.8. With only the radiative loss of a perfect absorber with that gap, a film's efficiency would be 1.9%. That is as uncertain as the absorption near the edge.", "The shift exceeds the gap that it corrects, so the strength of the absorption near the edge is uncertain. Where that absorption is strong, the index is uncertain too, even at long wavelengths. In a magnet one shift for all transitions is crude, and those within an ion's own shell, which colour many such crystals, are missing.", "The remaining notes are on the crystal's structure and ground state.", "The magnetic order is undecided, since the lowest states are too close to rank with confidence.", "The gap depends on the order: in r²SCAN+U and on the same k-points, another state, with opposed spins and no net moment, has a gap that is 0.17 eV wider."]}, "run_times": {"this_property": ["HSE06 single point with band energies (21 atoms, 32 k-points, bands at 8 k-points, spin-polarised): 1.7 min on 16 vCPUs (AMD EPYC).", "r²SCAN+U single point with independent-particle optics, 2 runs (21 atoms, 192 k-points, spin-polarised): 1.9 min (1 k-point for the optics, 37 empty bands) and 17 min (67 empty bands) on 16 vCPUs (AMD EPYC).", "Together these used 5.4 vCPU-hours."]}}